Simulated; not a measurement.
{"formula": "ZnS2", "space_group": "Pa-3", "property": "relaxed structure and ground state", "method": {"name": "BEEF-vdW", "program": "VASP 6.6.1", "in_general": "The crystal is relaxed with density functional theory in VASP, a plane-wave PAW code, using BEEF-vdW, a nonlocal van der Waals functional that was trained on molecules, solids and surfaces, with spin. DFT starts from a learned potential's guess (PET-MAD or PET-OMat) where that lies near the starting structure, and from the starting structure too where the guess goes far. A few collinear magnetic orders are tried wherever a moment survives, and the relaxation keeps the starting symmetry unless such an order lowers it. All this is at 0 K, for perfectly ordered crystals, without zero-point energy, spin–orbit coupling or a Hubbard U. VASP gives the energies, forces and stresses, and our own optimiser moves the atoms and the cell, with the stress corrected for the finite cutoff."}, "values": {"volume_Å3_per_atom": 18.37, "density_g_per_cm3": 3.9, "formation_energy_eV_per_atom": -0.385, "band_gap_eV": 1.51, "least_direct_gap_eV": 1.82, "magnetic_order": "none"}, "structure": {"cell": {"a": 6.041}, "sites": [["Zn", "4a", 0, 0, 0], ["S", "8c", 0.4005, 0.4005, 0.4005]], "relaxed_in": "BEEF-vdW", "starting_structure": "a calculated one from the Materials Project", "before_relaxation": {"space_group": "Pa-3", "cell": {"a": 5.945}, "sites": [["Zn", "4a", 0, 0, 0], ["S", "8c", 0.3998, 0.3998, 0.3998]]}}, "notes_on_the_results": {"notes": ["Relaxed ZnS₂: space group Pa-3, 12 atoms in the primitive cell, 18.37 Å³ per atom, 3.90 g/cm³", "Neighbours: Zn has 6 S at 2.56 Å [ZnS₆ octahedron, angles 87 to 93°]. S has 1 S at 2.08 Å and 3 Zn at 2.56 Å.", "Formation energy: −0.385 eV per atom, from hcp Zn (space group P6_3/mmc) and orthorhombic S₈ (space group Fddd).", "Magnetism: no moments survive from a start with parallel spins.", "Band gap (BEEF-vdW): 1.51 eV, indirect, from Γ to a point near k = (0.2, 0.2, 0.2). The least direct gap is 1.82 eV, at a point near k = (0.27, 0, 0). Here k is in the reciprocal axes of the conventional cell."]}, "run_times": {"this_calculation": ["VASP, BEEF-vdW single point, 2 runs (12 atoms): 24 s (3×3×3 k-mesh, spin-polarised, light settings) and 28 s (5×5×5 k-mesh) on 16 vCPUs (Intel Xeon).", "The learned potential PET-OMat, finite-difference Hessian to precondition DFT's relaxation (12 atoms): 11 s on 4 vCPUs (AMD EPYC).", "VASP, BEEF-vdW relaxation (12 atoms, 3×3×3 k-mesh, 3 steps): 65 s on 16 vCPUs (Intel Xeon).", "VASP, BEEF-vdW single point with band energies (12 atoms, 54 k-points, bands at 48 k-points): 67 s on 16 vCPUs (Intel Xeon).", "Together these used 50 vCPU-minutes."]}}